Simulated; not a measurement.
{"formula": "Ba3MgSb2O9", "space_group": "P6_3/mmc", "property": "the electronic and static permittivities, Born charges and optical vibrations at Γ", "method": {"name": "the dielectric response, starting from the crystal as relaxed in PBEsol", "program": "our DFT code", "run_in": "PBEsol", "as_run": ["Our DFT code calculated the response to a field and the vibrations at Γ by perturbation theory in PBEsol, for the relaxed crystal. The k-mesh may be coarse for the vibrations. It wasn't refined further, since a small error in their forces would change the static permittivity by under 4%."], "by_quantity": ["birefringence: PBEsol, of the electrons alone, at long wavelengths; in size", "refractive index: PBEsol, of the electrons alone, at long wavelengths"], "in_general": "Perturbation theory gives the electronic permittivity and, except in most magnets, the Born charges. Where it can't take the ground state's functional, another stands in. Harmonic vibrations give the ions' part. Against measurements, r²SCAN's electronic permittivity was typically 5% off (HSE06's 2%), at worst 31% high or 66% low, and the top frequency 3%. Across 120 crystals, r²SCAN's static permittivity was typically 4% off below 20, and 21% above. Our DFT code gives the electrons' response and force constants. A repeat uses VASP. Our own scripts take slopes where runs give only forces or Berry phases, impose symmetry and sum rules, find the modes, and apply Gonze and Lee's formulas."}, "caution": "Some of these results are doubtful; see the notes after them.", "structure": {"cell": {"a": 5.828, "c": 14.439}, "sites": [["Ba", "2b", 0, 0, 0.25], ["Ba", "4f", "1/3", "2/3", 0.0884], ["Mg", "2a", 0, 0, 0], ["Sb", "4f", "1/3", "2/3", 0.6512], ["O", "6h", 0.5164, 0.0328, 0.25], ["O", "12k", 0.1681, 0.3362, 0.5834]], "relaxed_in": "PBEsol", "starting_structure": "a measured one from the Crystallography Open Database"}, "values": {"electronic_permittivity": 4.06, "static_permittivity": 20.8, "refractive_index": 2.014, "birefringence": 0.034, "lowest_optical_vibration_at_Γ_in_cm⁻¹": 26, "highest_vibration_at_Γ_without_the_longitudinal_shift_in_cm⁻¹": 757, "highest_vibration_at_Γ_with_the_longitudinal_shift_in_cm⁻¹": 757}, "notes_on_the_results": {"notes": ["Our DFT code calculated the response to a field and the vibrations at Γ by perturbation theory in PBEsol, for the relaxed crystal. The k-mesh may be coarse for the vibrations. It wasn't refined further, since a small error in their forces would change the static permittivity by under 4%.", "Electronic permittivity ε∞, with the ions held: 4.01 in the plane of a and b and 4.15 along c, with a mean of 4.06. Well below the gap and above the vibrations, the mean gives a refractive index of 2.014, and the birefringence is 0.034, with the higher index for a field along c.", "Born charges in e, as means over directions: Ba1 +2.73, Ba2 +2.86, Mg +2.58, Sb +3.95 (principal values +3.64, +3.64 and +4.57), O1 −2.06 (principal values −2.38, −2.10 and −1.71), O2 −2.13 (principal values −2.63, −1.88 and −1.87).", "Static permittivity, with the ions free and the cell held: 18.8 in the plane of a and b and 24.7 along c, with a mean of 20.8. Of the 16.7 that the ions add to the mean, 5.85 comes from the vibration at 115 cm⁻¹ (kinetic energy 53% Ba, 24% O and 21% Sb), 2.75 from that at 89 cm⁻¹ (73% Ba, 13% O and 11% Sb) and 1.92 from that at 90 cm⁻¹ (74% Ba and 16% Sb). The polar vibrations' mean frequency, weighted by what each adds and taken over inverse squares, is 118 cm⁻¹.", "Optical vibrations at Γ, without the longitudinal shift, run from 26 to 757 cm⁻¹, and number 87. The lowest one's kinetic energy is 67% O, 20% Sb and 13% Ba, and the highest one's 95% O. With the field that a long polar wave brings, the polar vibrations reach 740 cm⁻¹ at most, so the highest frequency is still the 757 of one that isn't polar."]}, "run_times": {"this_calculation": ["Our DFT code, PBEsol DFPT Γ-point phonons, permittivity and Born charges with their ground state (30 atoms, 32 k-points, 32-point k-mesh for the density and further k-points of its own for the field's response): 2.1 min on 16 vCPUs (Intel Xeon)."]}}